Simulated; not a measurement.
{"formula": "TiV2C3", "space_group": "C2/m", "property": "optical response and colour of a metal", "method": {"name": "r²SCAN", "program": "dft", "known_error": "In our tests on 21 metals, its reflectance near 633 nm missed the measured one by 4 percentage points in the median, but by 19 to 28 in copper, TiN and AuAl₂, and in an earlier test by 38 in VN."}, "notes": ["The spectrum is that of independent particles, without local fields or spin–orbit coupling. The free electrons' damping isn't calculated, but taken as 0.1 eV. The transitions between bands are smeared by 0.1 eV, and their lifetimes, which would smooth peaks and dips, are left out.", "A reflectance is a flat surface's at normal incidence, and the colour is that of its mirror reflection in daylight. They and ε are means over polarisations. The film is free-standing and has that mean ε, and the sunlight is AM1.5G. The sphere is far smaller than the wavelength, and a value for a range is a mean over photon energy.", "The lowest plasmon is taken as the first energy at which ε₁ rises through zero with an ε₂ under 2, or under 5 if that zero is sharp. The strongest peak of energy loss can lie far higher. Over 8 eV ε₁ often grazes zero, so the plasmon can be many eV wide, and another zero could have counted. Its energy hasn't been tested against measurement."], "values": {"unscreened_plasma_energy_of_free_electrons_eV": 4.51, "least_unscreened_plasma_energy_over_polarisations_eV": 4.28, "polarisation_of_plasmon_and_onset": "in the direction in which the crystal conducts best", "lowest_plasmon_eV": 12.64, "interband_onset_eV": null, "reflectance_percent": {"450 nm": 53, "550 nm": 49, "633 nm": 46, "650 nm": 45}, "permittivity_at_633_nm": {"ε1": 11, "ε2": 17}, "interband_ε2": {"0.5 eV": 56, "0.75 eV": 24, "1 eV": 15, "1.25 eV": 15, "1.5 eV": 13, "2 eV": 17, "3 eV": 17, "5 eV": 13}, "colour_CIELAB": {"L*": 75, "a*": 0, "b*": -4, "C*": 4}, "sunlight_absorbed_by_an_opaque_piece_percent": 47, "daylight_through_a_10_nm_film_percent": 22, "width_of_hyperbolic_range_eV": 0.0, "absorption_of_a_small_sphere_in_water_um2_per_um3": {"400 to 700 nm": 11, "700 to 1350 nm": 7.5}, "mean_interband_ε2_from_800_to_2500_nm": 21}, "structure": {"cell": {"a": 5.143, "b": 8.907, "c": 5.15, "beta": 109.42}, "sites": [["Ti", "4g", 0, 0.3332, 0], ["V", "2a", 0, 0, 0], ["V", "2d", 0, 0.5, 0.5], ["V", "4h", 0, 0.168, 0.5], ["C", "4i", 0.2438, 0, 0.742], ["C", "8j", 0.25, 0.1649, 0.2554]], "relaxed_in": "r²SCAN", "starting_structure": "a calculated one from the Alexandria database"}, "ground_state": {"method": "r²SCAN", "program": "dft", "energy_above_hull_meV_per_atom": 44, "magnetic_order": "none"}, "notes_on_the_results": {"notes": ["The free electrons' plasma energy is 4.51 eV (4.9 at 36° from c, 4.3 at 17° from a and 4.3 along b). The plasmon is given for light polarised in the direction in which the crystal conducts best. That polarisation's ε₁ first rises through zero at 1.26 eV, but with an ε₂ of 15 that is too damped to count as a plasmon. The lowest zero that is sharp, or has little loss, is the plasmon at 12.64 eV.", "Up to 8 eV, the mean ε₂ of the transitions between bands has a local peak of 23 at 2.6 eV. For light polarised in the direction in which the crystal conducts best, the ε₂ of the transitions between bands is already over 1 at 0.3 eV, the lowest energy that is looked at, so no onset is given. A clear window, in which it stays under 1 just above the plasmon, is looked for only where the plasmon lies under 5 eV.", "Between 0.5 and 5 eV, a small sphere of it in water absorbs with its most prominent peak at 1.44 eV, where its cross-section for each volume is 9.0 μm² per μm³ and ε is 1.5 + 15i for the polarisation that absorbs most. By 5 eV that cross-section has risen further, to 38. The sphere's plasmon needs ε₁ near −3.5 and a small ε₂.", "From 1.24 eV to 1.36 eV, ε₁ is negative for one polarisation and positive for another, and that is the widest of several such stretches. But to count as hyperbolic it has to be larger in size than ε₂ in both, and no such range is 0.05 eV wide. Within that stretch it comes nearest at 1.29 eV, where ε is −1.1 + 17i along b and 1.1 + 15i along c."]}, "run_times": {"this_property": ["r²SCAN single point with independent-particle optics (12 atoms, 576 k-points, 69 empty bands): 6.8 min on 16 vCPUs (AMD EPYC)."]}}